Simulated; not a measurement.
{"formula": "In4Sn3O12", "space_group": "P1", "property": "point defect", "of": {"defect": "Zr on In's site", "site": ["In", "1a", 0, 0, 0]}, "method": {"name": "HSE06 supercell at one k-point, with the atoms held where r²SCAN left them after a search in PBEsol, and corrected for its size", "program": "VASP 6.6.1, with our DFT code for the band gap and the permittivities, and pydefect 0.10.1 for the correction", "known_error": "Twenty donors' levels were 0.13 eV from measured ones on average, but the eight deeper than 0.1 eV were 0.3 off and the worst 1.2."}, "notes": ["Only the nearest neighbours are listed, so longer bonds may be left out.", "The remaining notes are on the crystal's structure and ground state.", "The gap of an oxide of Zn, Cd, In or tetravalent Sn in r²SCAN is often half the real one."], "caution": "Some of these results are doubtful; see the notes after them.", "values": {"host_band_gap_eV": 2.75, "stable_charges": [1, 0], "further_charges_may_be_stable": true, "transition_levels": [{"charges": "+1/0", "above_valence_band_eV": 2.75, "below_conduction_band_eV": 0.0, "kind": "shallow donor"}]}, "structure": {"cell": {"a": 6.184, "b": 6.242, "c": 6.273, "alpha": 99.47, "beta": 99.46, "gamma": 99.46}, "sites": [["In", "1a", 0, 0, 0], ["In", "1a", 0.0924, 0.5525, 0.2547], ["In", "1a", 0.5343, 0.2897, 0.18], ["In", "1a", 0.7058, 0.8153, 0.4666], ["Sn", "1a", 0.2558, 0.0831, 0.5444], ["Sn", "1a", 0.3968, 0.6902, 0.8627], ["Sn", "1a", 0.7922, 0.3746, 0.7243], ["O", "1a", 0.0781, 0.5859, 0.9063], ["O", "1a", 0.2159, 0.2647, 0.294], ["O", "1a", 0.3022, 0.7595, 0.5544], ["O", "1a", 0.3403, 0.0032, 0.9568], ["O", "1a", 0.4521, 0.373, 0.7511], ["O", "1a", 0.478, 0.6252, 0.1739], ["O", "1a", 0.574, 0.105, 0.4609], ["O", "1a", 0.7147, 0.7684, 0.8058], ["O", "1a", 0.8106, 0.2736, 0.0248], ["O", "1a", 0.8144, 0.4975, 0.4479], ["O", "1a", 0.9856, 0.1179, 0.6822], ["O", "1a", 0.9841, 0.8667, 0.2874]], "relaxed_in": "r²SCAN", "starting_structure": "a calculated one from the Materials Project"}, "ground_state": {"method": "r²SCAN", "program": "our DFT code", "energy_above_hull_meV_per_atom": 40, "magnetic_order": "none"}, "notes_on_the_results": {"notes": ["Charges from +1 to −1 were calculated, in a supercell of 76 atoms whose images lie 9.5 Å apart. There, at one mean-value k-point, away from Γ, VASP relaxed ten defect structures with PBEsol, and then, with r²SCAN, the best at each charge that the defect held. A relaxation stops, often at its first step in the second functional, once it is predicted to gain under 4 meV more in the first or 8 meV in the second, and that gain is counted. One that runs out of steps may have up to 50 meV left. The size correction (after Kumagai and Oba) uses a static permittivity of 15.9 to 19.7 by axis. Of three sites it is on the one that is lowest at a charge of +1, by 0.01 and 0.12 eV in PBEsol. Its other charges were started only there, and on another site its levels may differ. Of the four sites that In has, only three were calculated.", "VASP then ran HSE06 on two of the defect's structures and on the perfect cell, with the atoms held. Those are the states that were stable in r²SCAN or might become so, and the hybrid hasn't tested any other charge. The valence-band top is the perfect cell's highest level, moved by r²SCAN's step from its k-point to the true top, and the gap of 2.7 eV is HSE06's by our DFT code. These values leave out spin–orbit coupling, which hardly changes the ground state's gap.", "As the Fermi level rises through the gap, the defect's charge goes from +1 to 0. (+1/0) is shallow: no deeper state of its electron was found, and a hydrogen-like model with a calculated band mass of 0.2 free-electron masses binds it by under 0.01 eV. No negative state was found to be stable in the gap.", "Counting from the valence-band top, the study from r²SCAN's energies, in the same gap, has (+1/0) shallow, under 0.01 eV from the conduction-band bottom by a hydrogen-like model.", "At a charge of +1, it has 7 O at 2.06 to 2.46 Å, where In had 6 O at 2.12 to 2.32 Å.", "In HSE06 some of the charge is in a band at a charge of 0, so that state is left out.", "Where Zr has a partly filled d or f shell, its levels are less sure, since its structures and spins are r²SCAN's, and a hybrid too can misplace such a shell. At a charge of −1 the extra electrons spread widely from each of the search's usual starting structures that settled in PBEsol, whose conduction band lies too low. So four distorted starting structures were relaxed again at a k-point where that band lies 0.91 eV higher. None gave a settled structure with those electrons localised in the gap. A DX centre isn't ruled out.", "These further numbers aren't settled. A state at a charge of 0 isn't counted, since some of the charge is in a band. If it is counted, then by HSE06's own states, at +1 and 0, (+1/0) lies 0.96 eV inside the conduction band. The energy of so spread an electron depends on the cell. At its one k-point, the perfect crystal's lowest empty level lies 1.13 eV above the conduction-band bottom, and the electron gains up to 0.14 eV by exchange with itself.", "A shallow level's depth isn't the hybrid's own, since the model takes its mass and permittivity from the study in r²SCAN. HSE06 often makes so wide a gap too narrow, by a few tenths of an eV or, in the widest, by over 2 eV, so levels may lie further from one edge or both than is given, and one just inside the true gap may be missed.", "Another form of this crystal is 1 meV per atom lower, so this one may be unstable to a distortion that this supercell can't hold."]}, "run_times": {"this_property": ["Our DFT code, r²SCAN single point (19 atoms, 48 k-points): 17 s on 4 vCPUs (AMD EPYC).", "Our DFT code, HSE06 single point with band energies (19 atoms, 48 k-points, bands at 1 k-point): 2.6 min on 16 vCPUs (AMD EPYC).", "Our DFT code, r²SCAN single point with band energies (19 atoms, 100 k-points, bands at 4 k-points): 13 s on 16 vCPUs (AMD EPYC).", "Our DFT code, r²SCAN DFPT Γ-point phonons, permittivity and Born charges with their ground state (19 atoms, 75 k-points, further k-points of its own for the field's response): 5.1 min on 16 vCPUs (AMD EPYC).", "pydefect, finite-size charge corrections, 11 runs: 2 to 3 s each on 4 vCPUs, summing to 23 s.", "Its runs, timed or not, include those on the perfect crystal, and the semilocal search for the defect's structures."]}}